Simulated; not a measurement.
{"formula": "HfSb", "space_group": "P2_13", "property": "electron–phonon coupling and superconductivity", "method": {"name": "Harmonic phonons and their coupling to the electrons by linear response in PBEsol, with spin–orbit coupling, and then the isotropic Eliashberg equations, with an assumed μ* of 0.13, the conventional value (arXiv:cond-mat/9604124), which we take at the phonons' root mean square energy", "program": "dft", "known_error": "In our tests on 11 heavy superconductors it gave 0.4 to 3.4 times the measured transition temperatures, and typically 0.8 times."}, "notes": ["The mesh of phonons stands for a supercell 11 Å wide. The electrons' smearing of 0.4 eV, with which the phonons were calculated, can hide a weak charge-density wave. For the sums over the Fermi surface, the phonons and their coupling were interpolated onto a much denser mesh.", "A transition temperature of zero means that none was found down to 0.1 K.", "It's in PBEsol since we don't run r²SCAN's linear response with spin–orbit coupling.", "The remaining notes are on the crystal's structure and ground state.", "A real form can lie above another if it is made at high pressure or temperature. DFT can also misrank two forms, as r²SCAN puts rutile above anatase, and hcp Co above bcc."], "caution": "Some of these results are doubtful; see the notes after them.", "values": {"electron_phonon_coupling_lambda": 0.26, "lambda_by_the_element_that_moves": {"Hf": 0.14, "Sb": 0.12}, "three_lowest_branches_share_of_lambda_percent": 21, "most_strongly_coupled_share_of_the_zone_that_gives_half_of_lambda_percent": 44, "superconducting_temperature_K": 0.0, "superconducting_temperature_at_other_mu_star_K": {"0.10": 0, "0.16": 0}, "superconducting_temperature_anisotropic_K": 0.0, "sommerfeld_coefficient_with_phonon_enhancement_mJ_per_K2_per_mol_of_formula_units": 2.4, "states_of_both_spins_at_fermi_level_per_eV_per_atom": 0.41, "plasma_energy_eV": 3.9, "root_mean_square_fermi_speed_1e6_m_per_s": 0.55, "coupling_weighted_logarithmic_mean_phonon_energy_meV": 13, "coupling_weighted_root_mean_square_phonon_energy_meV": 15, "lambda_times_mean_square_phonon_energy_meV2": 58, "phonon_energy_below_which_half_of_lambda_lies_meV": 14, "highest_phonon_energy_meV": 24}, "structure": {"cell": {"a": 5.611}, "sites": [["Hf", "4a", 0.1061, 0.1061, 0.1061], ["Sb", "4a", 0.4068, 0.4068, 0.4068]], "relaxed_in": "r²SCAN", "starting_structure": "a calculated one from the Materials Project"}, "ground_state": {"method": "r²SCAN", "program": "dft", "energy_above_hull_meV_per_atom": 12, "magnetic_order": "none"}, "notes_on_the_results": {"notes": ["The values aren't for the structure given, but for the one to which it relaxes again in PBEsol without spin–orbit coupling, where its volume is 2.6% smaller.", "With an eighth of the points on the mesh for the Fermi surface, λ comes out within 1%. The full mesh's density of states is within 3% of the converged one. The phonons' own mesh wasn't refined.", "The remaining notes are on the crystal's structure and ground state.", "The crystal lies 12 meV per atom above another structure of this formula, one from the Materials Project in space group Cmcm."]}, "run_times": {"this_property": ["PBEsol single point, 2 runs (8 atoms): 6 s (54 k-points) and 8 s (500 k-points) on 4 vCPUs.", "PBEsol relaxation (8 atoms, 250 k-points, 5 steps): 16 s on 4 vCPUs (Intel Xeon 6975P-C).", "PBEsol+SOC DFPT electron–phonon coupling with its ground state, Boltzmann resistivity and Eliashberg equations (8 atoms, 6×6×6 k-mesh, 2×2×2 q-mesh, 16×16×16 fine k- and q-mesh): 24 min on 60 vCPUs (Intel Xeon).", "Together these used 24 vCPU-hours."]}}